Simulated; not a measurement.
{"formula": "HfS3", "space_group": "Cmcm", "property": "self-trapping of a carrier as a small polaron", "of": {"carrier": "electron"}, "method": {"name": "r²SCAN+rVV10 supercell at one k-point, searched from several distortions in PBEsol, with the carrier's self-interaction avoided by taking its energy from an orbital of the distorted, neutral cell and its forces from a run with a twentieth of it", "program": "VASP 6.6.1, with our DFT code for the permittivities", "known_error": "In 34 cases in oxides and halides, of which only three were free holes, it agreed with measurement on whether a carrier traps itself."}, "notes": ["A starting distortion around a single atom was calculated for Hf, and for no other element.", "The values leave out spin–orbit coupling.", "The remaining notes are on the crystal's structure and ground state.", "The gap in r²SCAN+rVV10 is typically 20 to 30% too narrow, by our tests."], "caution": "The crystal's structure or ground state is in some doubt; see the notes after the results.", "values": {"trapping_energy_eV": 0.0}, "structure": {"cell": {"a": 5.1, "b": 18.193, "c": 3.596}, "sites": [["Hf", "4c", 0, 0.1742, 0.25], ["S", "4c", 0, 0.7239, 0.25], ["S", "8g", 0.2042, 0.9111, 0.25]], "relaxed_in": "r²SCAN+rVV10", "starting_structure": "a calculated one from the Alexandria database"}, "ground_state": {"method": "r²SCAN+rVV10", "program": "our DFT code", "energy_above_hull_meV_per_atom": 8, "magnetic_order": "none"}, "notes_on_the_results": {"notes": ["The supercell has 48 atoms, and its images lie 10.1 Å apart. In that cell, at one mean-value k-point, away from Γ, VASP relaxed two starting distortions with PBEsol, in which none bound the electron, and then the likeliest of them with r²SCAN+rVV10. In r²SCAN+rVV10, at that k-point, the undistorted cell's lowest empty orbital is 89% on Hf and 11% on S, counting only what lies within spheres about the atoms, which would miss much of it if it is s-like.", "No self-trapped electron was found. From the likeliest starting structure it spread too far to count as localised in both functionals, even when the forces that it exerts on the atoms were artificially increased. So the trapping energy is given as 0. A large polaron, wider than the cell, isn't ruled out.", "The remaining notes are on the crystal's structure and ground state.", "The crystal lies 8 meV per atom above another structure of this formula, one from the Materials Project in space group P2_1/m."]}, "run_times": {"this_property": ["Our DFT code, r²SCAN single point, 2 runs (8 atoms): 8 s (60 k-points) and 10 s (224 k-points) on 4 vCPUs (AMD EPYC).", "Our DFT code, r²SCAN single point with band energies, 2 runs (8 atoms, 60 k-points): 6 s (bands at 4 k-points) and 10 s (bands at 68 k-points) on 4 vCPUs (AMD EPYC).", "Our DFT code, r²SCAN DFPT Γ-point phonons, permittivity and Born charges with their ground state (8 atoms, 140 k-points, 480-point k-mesh for the density and further k-points of its own for the field's response): 55 s on 16 vCPUs (AMD EPYC)."]}}